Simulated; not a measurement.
{"formula": "Ba(IO3)2·H2O", "space_group": "C2/c", "property": "relaxed structure and ground state", "method": {"name": "vdW-DF3-opt2", "program": "VASP 6.6.1", "in_general": "The crystal is relaxed with density functional theory in VASP, a plane-wave PAW code, using vdW-DF3-opt2, a nonlocal van der Waals functional, with spin. DFT starts from a learned potential's guess (PET-MAD or PET-OMat) where that lies near the starting structure, and from the starting structure too where the guess goes far. A few collinear magnetic orders are tried wherever a moment survives, and the relaxation keeps the starting symmetry unless such an order lowers it. All this is at 0 K, for perfectly ordered crystals, without zero-point energy, spin–orbit coupling or a Hubbard U. VASP gives the energies, forces and stresses, and our own optimiser moves the atoms and the cell, with the stress corrected for the finite cutoff."}, "structure": {"cell": {"a": 13.123, "b": 7.897, "c": 9.026, "beta": 131.55}, "sites": [["Ba", "4e", 0, 0.1372, 0.25], ["H", "8f", 0.0341, 0.2706, 0.8653], ["I", "8f", 0.1855, 0.4612, 0.6941], ["O", "4e", 0, 0.7998, 0.25], ["O", "8f", 0.083, 0.3423, 0.0889], ["O", "8f", 0.1456, 0.0538, 0.6344], ["O", "8f", 0.1853, 0.409, 0.4966]], "relaxed_in": "vdW-DF3-opt2", "starting_structure": "a measured one from the Crystallography Open Database", "before_relaxation": {"space_group": "C2/c", "cell": {"a": 13.169, "b": 7.987, "c": 9.048, "beta": 131.23}, "sites": [["Ba", "4e", 0, 0.1412, 0.25], ["H", "8f", 0.0321, 0.26, 0.8604], ["I", "8f", 0.1882, 0.4663, 0.6974], ["O", "4e", 0, 0.8015, 0.25], ["O", "8f", 0.0892, 0.343, 0.0969], ["O", "8f", 0.145, 0.0503, 0.6326], ["O", "8f", 0.1864, 0.4098, 0.5028]]}}, "values": {"volume_Å3_per_atom": 14.58, "density_g_per_cm3": 4.79, "formation_energy_eV_per_atom": -1.177, "band_gap_eV": 3.54, "least_direct_gap_eV": 3.6, "magnetic_order": "none"}, "measured": ["Measured at an unlisted temperature: a = 13.169 Å, b = 7.987 Å, c = 9.048 Å and β = 131.23° (Kellersohn et al., Acta Crystallographica B, 1992; COD 2100756). The relaxed volume is 2.2% smaller. In the measured cell, the relaxed fractional coordinates put every atom within 0.10 Å of its measured place."], "notes_on_the_results": {"notes": ["Relaxed Ba(IO₃)₂·H₂O: space group C2/c, 24 atoms in the primitive cell, 14.58 Å³ per atom, 4.79 g/cm³", "Neighbours: Ba has 11 O at 2.66 to 3.14 Å. H has 1 O at 0.99 Å, and faces 1 O at 1.76 Å (O–H···O 163°). I has 3 O (1 at 1.81, 1 at 1.83 and 1 at 1.85 Å) [IO₃ trigonal pyramid]. O1 has 2 H at 0.99 Å (111° apart) and 1 Ba at 2.66 Å. O2 has 1 H at 1.76 Å on another atom, 1 I at 1.85 Å and 1 Ba at 2.83 Å. O3 has 1 I at 1.81 Å and 2 Ba at 2.71 and 3.11 Å. O4 has 1 I at 1.83 Å and 2 Ba at 2.88 and 3.14 Å.", "Formation energy: −1.177 eV per atom, from bcc Ba (space group Im-3m), H₂ molecules, solid I₂ (space group Cmce) and O₂ molecules.", "Magnetism: no moments survive from a start with parallel spins.", "Band gap (vdW-DF3-opt2): 3.54 eV, indirect, from a point near k = (0, 0.5, 0) to the zone-boundary point k = (0.5, 0.5, 0). The least direct gap is 3.60 eV, at a point near k = (0.37, 0.5, 0.01). Here k is in the reciprocal axes of the conventional cell."]}, "run_times": {"this_calculation": ["VASP, vdW-DF3-opt2 single point, 2 runs (24 atoms): 53 s (16 k-points, spin-polarised, light settings) and 3.8 min (4×4×4 k-mesh) on 32 vCPUs (AMD EPYC).", "The learned potential PET-OMat, finite-difference Hessian to precondition DFT's relaxation (24 atoms): 8 s on 4 vCPUs (Intel Xeon).", "VASP, vdW-DF3-opt2 relaxation (24 atoms, 16 k-points, 4 steps): 4.4 min on 32 vCPUs (AMD EPYC).", "VASP, vdW-DF3-opt2 single point with band energies (24 atoms, 3×3×3 k-mesh, bands at 99 k-points): 7.5 min on 32 vCPUs (AMD EPYC).", "Together these used 8.8 vCPU-hours."]}}